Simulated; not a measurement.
{"material": "amorphous Al₉₀Y₁₀", "nominal_atomic_percent": {"Al": 90.0, "Y": 10.0}, "how_its_cells_were_made": "The learned potential PET-MAD-S 1.6 cooled 6 melts of about 100 atoms (starting temperature 1500 to 1600 K) at 16 to 17 K/ps, with its pressure corrected to DFT's, to 45% of their starting temperature, and then to 300 K in a few ps. VASP, in r²SCAN at one k-point, without spin, then relaxed each glass's atoms and volume at 0 K. So fast a quench leaves more disorder than a real glass has, and the composition may really crystallise or unmix.", "cell": "Number 4 of 6. One cell's values scatter about the glass's.", "atoms_in_the_cell": {"Al": 90, "Y": 10}, "structure": {"method": "A learned potential's quench, relaxed in r²SCAN by VASP.", "cubic_cell_side_angstrom": 12.183, "positions_angstrom": {"Al": [[4.58, 1.36, 7.24], [9.23, 6.87, 2.69], [6.41, 4.52, 2.36], [7.42, 5.63, 9.64], [1.25, 6.1, 1.4], [9.39, 4.07, 11.16], [8.15, 8.39, 4.94], [3.64, 11.21, 11.07], [9.38, 1.65, 7.57], [6.2, 8.26, 9.37], [2.24, 4.76, 3.61], [8.44, 1.71, 12.0], [3.53, 2.64, 5.18], [3.33, 4.52, 7.26], [5.55, 6.98, 11.83], [5.8, 9.67, 11.67], [3.37, 10.48, 3.51], [6.99, 0.18, 7.23], [11.27, 2.58, 9.35], [2.87, 3.85, 10.01], [4.38, 11.08, 6.12], [4.2, 1.57, 9.85], [8.12, 0.18, 9.77], [6.78, 9.65, 6.99], [10.63, 9.47, 6.14], [0.78, 10.39, 11.12], [8.09, 8.46, 0.72], [10.96, 4.05, 6.81], [6.33, 7.03, 3.27], [5.66, 3.69, 8.32], [4.63, 6.01, 9.32], [1.21, 3.6, 5.82], [6.05, 0.5, 11.43], [2.08, 8.6, 0.69], [4.17, 8.87, 7.69], [3.41, 8.49, 10.41], [10.81, 5.14, 4.28], [7.88, 11.24, 0.7], [10.76, 5.69, 0.62], [3.03, 6.01, 11.55], [1.37, 9.36, 8.8], [8.21, 4.18, 7.21], [0.82, 9.89, 2.86], [4.93, 4.95, 4.57], [9.11, 10.77, 7.93], [10.34, 5.5, 9.05], [8.74, 8.05, 8.23], [0.84, 6.19, 5.73], [0.29, 4.24, 11.19], [8.31, 0.68, 3.13], [1.82, 2.11, 8.14], [11.74, 1.68, 5.66], [2.28, 11.3, 1.09], [5.13, 11.34, 1.46], [8.19, 9.8, 10.41], [10.85, 1.13, 3.13], [11.78, 7.47, 7.75], [5.49, 11.11, 9.09], [4.54, 8.54, 1.75], [4.15, 5.84, 1.85], [11.59, 7.77, 4.18], [12.17, 3.88, 2.24], [4.58, 0.64, 3.69], [7.99, 5.17, 4.56], [6.82, 9.65, 2.73], [7.85, 5.84, 0.38], [9.63, 6.46, 6.35], [9.47, 2.77, 4.98], [12.06, 11.43, 4.8], [2.43, 7.66, 3.32], [0.73, 4.82, 8.48], [2.3, 6.96, 8.16], [2.38, 3.62, 0.72], [2.83, 11.62, 8.44], [3.48, 6.8, 5.7], [10.64, 0.03, 10.81], [11.1, 2.19, 0.38], [6.77, 11.33, 4.73], [3.87, 1.36, 0.62], [2.13, 0.4, 5.89], [11.53, 8.06, 1.46], [4.25, 3.11, 2.65], [10.87, 9.47, 9.46], [10.36, 9.8, 12.1], [11.86, 11.84, 1.12], [5.08, 8.83, 4.87], [7.8, 2.75, 9.51], [6.41, 1.79, 1.75], [9.52, 12.06, 5.52], [9.41, 7.33, 10.82]], "Y": [[1.34, 1.22, 11.08], [11.98, 11.96, 8.02], [1.66, 1.45, 2.99], [5.65, 3.83, 11.63], [0.32, 7.26, 10.77], [9.86, 10.13, 2.96], [6.56, 2.44, 5.04], [6.41, 6.6, 6.72], [1.66, 9.25, 5.85], [9.13, 3.65, 2.15]]}}, "density": {"method": "The volume that VASP's r²SCAN gave after the learned potential's quench.", "known_error": "Against 31 measured amorphous metals it was 3% high on average, and its root-mean-square error in a change was 9%.", "g_per_cm3": 3.05}, "resistivity": {"method": "Calculated by the Kubo–Greenwood formula, in r²SCAN without spin, by our plane-wave PAW DFT code, at 500 eV on a shifted 3×3×3 mesh. The formula's delta function is broadened to a half-width of 0.1 eV at 1/e of its height. The conductivity is averaged over the axes. The structure is VASP's relaxed one, with no thermal motion, so the temperature enters only by the Fermi function. Spin–orbit coupling, localisation beyond the cell, and a real sample's impurities, voids and surfaces are left out.", "known_error": "It narrowly missed our bar on 93 measured amorphous metals with under 40% of Mn, Fe and Co. It was about 10% low on average, and the root-mean-square error of the logarithm was 26% (32% among films), against 53% for one constant. By a split made afterwards, the 71 that are based on transition metals give 21% against 28%, with 83% of clearly different pairs in the right order, where our bar is 85%. All ten that measure over 300 µΩ cm came out at 0.4 to 0.7 of that. Only one of the 93 held nitrogen, and none was a boride or phosphide of an early transition metal.", "cautions": ["Some of these results are doubtful; see the notes after them."], "at_300_k_microohm_cm": 50.4, "at_other_broadenings_microohm_cm": {"0.05 eV": 57.3, "0.2 eV": 51.9, "0.4 eV": 56.5}, "notes_on_the_results": {"cautions": ["In this cell, Bragg reflections are stronger than in most of our glasses, and such partial order can lower the resistivity.", "In this cell, the program found no broadening at which the conductivity is level at 300 K.", "Among the 16 checked alloys that were calculated at under 100 µΩ cm, one constant did nearly as well as this method (27% against 24%), and so good a conductor can need a larger cell."]}}, "density_of_states": {"method": "Our sums over the same levels, in r²SCAN without spin, by our plane-wave PAW DFT code, each broadened by exp(−x²/s²) with s = 0.15 eV, and counting both spins.", "known_error": "It wasn't checked against measurements. A measured Sommerfeld coefficient is larger than the bare one, by the electrons' coupling to vibrations and spins.", "at_the_fermi_level_per_ev_and_atom": 0.42}, "run_times": ["r²SCAN ground state and Kubo–Greenwood sums in our DFT code (100 atoms): 64 s on 16 vCPUs (AMD EPYC)."]}